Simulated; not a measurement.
{"formula": "SrInI3", "space_group": "Cmcm", "property": "Bader charges", "method": {"name": "r²SCAN+rVV10, with Bader's analysis of the density", "program": "our DFT code", "known_error": "In our tests on over 100 crystals, our DFT code's and VASP's mean charges of an element differed by 0.01 e in the median, and by about 0.3 e at most, in perchlorates, where our DFT code's match a calculation with all the electrons."}, "notes": ["A Bader charge is not an oxidation state: in a salt it's usually smaller, and in an alloy it also counts how the atoms share the space.", "Our own script averages the atoms' charges, and gives any maximum of the density on a bond between two like atoms of a non-metal or metalloid to those atoms.", "The values leave out spin–orbit coupling.", "The remaining notes are on the crystal's structure and ground state.", "The gap of a halide in r²SCAN+rVV10 is typically 25 to 35% too narrow, by our tests.", "With spin–orbit coupling a gap in r²SCAN+rVV10 is usually too narrow, so it needn't be nearer the real one than the gap without."], "values": {"mean_charges_e": {"Sr": 1.54, "In": 0.68, "I": -0.74}, "mean_basin_volumes_Å3": {"Sr": 20.3, "In": 32.4, "I": 52.2}}, "structure": {"cell": {"a": 4.707, "b": 15.04, "c": 11.833}, "sites": [["Sr", "4a", 0, 0, 0], ["In", "4c", 0, 0.2509, 0.25], ["I", "4c", 0, 0.9131, 0.25], ["I", "8f", 0, 0.3568, 0.5599]], "relaxed_in": "r²SCAN+rVV10", "starting_structure": "a calculated one from the Alexandria database"}, "ground_state": {"method": "r²SCAN+rVV10", "program": "our DFT code", "energy_above_hull_meV_per_atom": 24, "magnetic_order": "none"}, "run_times": {"this_property": ["Our DFT code, r²SCAN+rVV10 single point with Bader charges (10 atoms, 96 k-points): 46 s on 4 vCPUs (Intel Xeon)."]}}